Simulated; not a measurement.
{"formula": "MnAg3Au6", "space_group": "P-1", "property": "Bader charges", "method": {"name": "r²SCAN, with Bader's analysis of the density", "program": "our DFT code", "known_error": "In our tests on over 100 crystals, our DFT code's and VASP's mean charges of an element differed by 0.01 e in the median, and by about 0.3 e at most, in perchlorates, where our DFT code's match a calculation with all the electrons."}, "notes": ["Sites are numbered by element in the order of the structure's list, and are given only where an element's atoms differ by 0.05 e or more.", "A Bader charge is not an oxidation state: in a salt it's usually smaller, and in an alloy it also counts how the atoms share the space.", "Our own script averages the atoms' charges, and gives any maximum of the density on a bond between two like atoms of a non-metal or metalloid to those atoms.", "Electrons between the atoms, as in an electride, count as an atom's unless the density has a maximum there.", "The values leave out spin–orbit coupling.", "The remaining notes are on the crystal's structure and ground state.", "r²SCAN can give a metal moments that are too large, or that the real one lacks, and can choose the wrong order."], "structure": {"cell": {"a": 7.641, "b": 7.662, "c": 7.711, "alpha": 106.8, "beta": 107.11, "gamma": 114.64}, "sites": [["Mn", "2i", 0.1852, 0.2305, 0.154], ["Ag", "2i", 0.028, 0.1787, 0.4585], ["Ag", "2i", 0.2248, 0.579, 0.0499], ["Ag", "2i", 0.4231, 0.9742, 0.6474], ["Au", "2i", 0.0788, 0.5203, 0.3463], ["Au", "2i", 0.1199, 0.8807, 0.2407], ["Au", "2i", 0.261, 0.9257, 0.9453], ["Au", "2i", 0.3245, 0.2756, 0.853], ["Au", "2i", 0.3773, 0.6319, 0.7536], ["Au", "2i", 0.4749, 0.3269, 0.5511]], "relaxed_in": "r²SCAN", "starting_structure": "a calculated one from the Alexandria database"}, "values": {"mean_charges_e": {"Mn": 1.03, "Ag": 0.21, "Au": -0.28}, "charges_of_unlike_sites_e": {"Au1": -0.26, "Au2": -0.38, "Au3": -0.31, "Au4": -0.22, "Au5": -0.18, "Au6": -0.31}, "mean_basin_volumes_Å3": {"Mn": 11.5, "Ag": 15.7, "Au": 19.0}}, "ground_state": {"method": "r²SCAN", "program": "our DFT code", "energy_above_hull_meV_per_atom": 23, "magnetic_order": "antiferromagnetic"}, "run_times": {"this_property": ["Our DFT code, r²SCAN single point with Bader charges (40 atoms, 144 k-points, spin-polarised): 5.2 min on 32 vCPUs (Intel Xeon)."]}}